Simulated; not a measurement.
{"formula": "Ba2NiCoN2", "space_group": "Pmmm", "property": "magnetic moments under pressure", "method": {"name": "r²SCAN, from cells of slightly less and more volume with the shape and atoms relaxed, at 0 K", "program": "dft", "known_error": "In our tests of r²SCAN on three strongly magnetic metals, the net moment's fall with pressure was within 12% of the measured one in two of them, but three times too small in YFe₂, and in 29 crystals whose d ln m/d ln V was 1 or more, another meta-GGA found no magnetic order in half, and typically differed by a factor of two in the rest."}, "notes": ["The remaining notes are on the crystal's structure and ground state.", "r²SCAN can give a metal moments that are too large, or that the real one lacks, and can choose the wrong order."], "caution": "Some of these results are doubtful; see the notes after them.", "structure": {"cell": {"a": 3.638, "b": 3.607, "c": 8.563}, "sites": [["Ba", "2q", 0, 0, 0.2506], ["Ni", "1f", 0.5, 0.5, 0], ["Co", "1h", 0.5, 0.5, 0.5], ["N", "1b", 0.5, 0, 0], ["N", "1g", 0, 0.5, 0.5]], "relaxed_in": "r²SCAN", "starting_structure": "a calculated one from the Open Quantum Materials Database"}, "values": {"log_moment_slope_with_log_volume": 0.84, "hydrostatic_bulk_modulus_GPa": 91.1}, "ground_state": {"method": "r²SCAN", "program": "dft", "energy_above_hull_meV_per_atom": 85, "magnetic_order": "antiferromagnetic"}, "notes_on_the_results": {"notes": ["With 2% less and more volume (steps of 0.02 in ln V), and the shape and atoms relaxed, in the same magnetic order, the pressure changes by +1.90 and −1.74 GPa, which is a bulk modulus of 91.1 GPa. Each 1% of volume changes a by 0.31%, b by 0.31% and c by 0.38%.", "The integral of the spin density's size, which is 0.33 μB per atom, changes by −1.71% when squeezed and by +1.67% when stretched, so d ln m/d ln V is 0.84.", "Its elastic constants didn't settle whether the structure is mechanically stable, and these results are for it with its symmetry kept.", "The remaining notes are on the crystal's structure and ground state.", "Without a U, r²SCAN may turn an insulating nitride with moments into a metal: in our tests HSE06 opened a gap of over 0.3 eV in 12 of 40 such metals."]}, "run_times": {"this_property": ["r²SCAN relaxation in a fixed cell, 6 runs (12 atoms, 392 k-points, spin-polarised): from 20 s (1 step) to 37 s (3 steps) on 16 vCPUs (Intel Xeon), summing to 2.8 min."]}}